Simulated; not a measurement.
{"formula": "BaGdAgSeS2", "space_group": "Cmcm", "property": "Bader charges", "method": {"name": "r²SCAN+rVV10, with Bader's analysis of the density", "program": "our DFT code", "known_error": "In our tests on over 100 crystals, our DFT code's and VASP's mean charges of an element differed by 0.01 e in the median, and by about 0.3 e at most, in perchlorates, where our DFT code's match a calculation with all the electrons."}, "notes": ["A Bader charge is not an oxidation state: in a salt it's usually smaller, and in an alloy it also counts how the atoms share the space.", "Our own script averages the atoms' charges, and gives any maximum of the density on a bond between two like atoms of a non-metal or metalloid to those atoms.", "The remaining notes are on the crystal's structure and ground state.", "The gap in r²SCAN+rVV10 is typically 20 to 30% too narrow, by our tests.", "r²SCAN+rVV10 can choose the wrong magnetic order, or give one to a crystal that really has none."], "values": {"mean_charges_e": {"Ag": 0.17, "Ba": 1.49, "Gd": 1.9, "Se": -1.09, "S": -1.23}, "mean_basin_volumes_Å3": {"Ag": 19.3, "Ba": 26.7, "Gd": 16.8, "Se": 29.4, "S": 30.5}}, "structure": {"cell": {"a": 4.16, "b": 13.892, "c": 10.605}, "sites": [["Ag", "4c", 0, 0.4692, 0.25], ["Ba", "4c", 0, 0.7577, 0.25], ["Gd", "4a", 0, 0, 0], ["Se", "4c", 0, 0.0845, 0.25], ["S", "8f", 0, 0.3682, 0.0548]], "relaxed_in": "r²SCAN+rVV10", "starting_structure": "a calculated one from the Open Quantum Materials Database"}, "ground_state": {"method": "r²SCAN+rVV10", "program": "our DFT code", "energy_above_hull_meV_per_atom": 27, "magnetic_order": "antiferromagnetic"}, "run_times": {"this_property": ["Our DFT code, r²SCAN+rVV10 single point with Bader charges (24 atoms, 72 k-points, spin-polarised): 2.2 min on 16 vCPUs (Intel Xeon)."]}}